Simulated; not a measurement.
{"formula": "Na3MoCl6", "space_group": "P-31c", "property": "Bader charges", "method": {"name": "r²SCAN+U+rVV10 (U = 2.7 eV on Mo), with Bader's analysis of the density", "program": "our DFT code", "known_error": "In our tests on over 100 crystals, our DFT code's and VASP's mean charges of an element differed by 0.01 e in the median, and by about 0.3 e at most, in perchlorates, where our DFT code's match a calculation with all the electrons."}, "notes": ["A Bader charge is not an oxidation state: in a salt it's usually smaller, and in an alloy it also counts how the atoms share the space.", "Our own script averages the atoms' charges, and gives any maximum of the density on a bond between two like atoms of a non-metal or metalloid to those atoms.", "The remaining notes are on the crystal's structure and ground state.", "r²SCAN+U+rVV10 can choose the wrong magnetic order, or give one to a crystal that really has none."], "caution": "The crystal's structure or ground state is in some doubt; see the notes after the results.", "structure": {"cell": {"a": 6.79, "c": 12.215}, "sites": [["Na", "2a", 0, 0, 0.25], ["Na", "4f", "1/3", "2/3", 0.5377], ["Mo", "2c", "1/3", "2/3", 0.25], ["Cl", "12i", 0.0464, 0.3658, 0.1298]], "relaxed_in": "r²SCAN+U+rVV10 (U = 2.7 eV on Mo)", "starting_structure": "a measured one from the Crystallography Open Database"}, "values": {"mean_charges_e": {"Na": 0.88, "Mo": 1.75, "Cl": -0.73}, "mean_basin_volumes_Å3": {"Na": 9.2, "Mo": 14.1, "Cl": 33.1}}, "ground_state": {"method": "r²SCAN+U+rVV10", "program": "our DFT code", "energy_above_hull_meV_per_atom": 0, "magnetic_order": "ferromagnetic", "kind_of_order_is_decided_in_this_method": false}, "notes_on_the_results": {"notes": ["The remaining notes are on the crystal's structure and ground state.", "The magnetic order is undecided, since the lowest states are too close to rank with confidence.", "The gap depends on the order: in r²SCAN+U+rVV10 and on the same k-points, another state, with opposed spins and no net moment, has a gap that is 0.19 eV wider.", "The gap in r²SCAN+U+rVV10 may be too narrow, but a U on Mo or W can also open a gap in a crystal that is really a metal."]}, "run_times": {"this_property": ["Our DFT code, r²SCAN+U+rVV10 single point with Bader charges (20 atoms, 75 k-points, spin-polarised): 26 s on 16 vCPUs (AMD EPYC)."]}}